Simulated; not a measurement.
{"material": "amorphous SiO₂/largely crystalline HfO₂ with an oxide layer of 50% Tm and 50% Y", "family": "dipole layers between amorphous silica and largely crystalline hafnia", "design": {"dopant": "Y", "codopant": "Tm", "share": 50}, "added_cations_1e14_per_cm2": {"Tm": 3.63, "Y": 3.63}, "method": "Learned potentials made this structure. NEP89 quenched the two films, and PET-MAD relaxed them, and then, with every mass set to 25 u, melted the middle of the stack at 5000 K, held it at 3200 K for 4.5 ps, cooled it to 1400 K in 9 ps and then to 100 K, and relaxed it. r²SCAN in our DFT code at 500 eV (PAW, Γ point, dipole correction) then relaxed it for up to 12 steps, towards 0.12 eV/Å. Atoms tagged 0 stayed where the potentials put them, and those tagged 2 moved as one body. The undoped stacks' and crystalline oxides' values were calculated beforehand in our DFT code, with the same PAW files. A threshold shift is the vacuum step of a blank, which is the same stack with a layer of HfO₂, less this stack's. The learned potential is poor for open 4f shells, so it melted Lu in place of Tm, and only the DFT relaxation tells the two apart. There Tm is trivalent, with its 4f electrons held in the core, so their levels are left out of the gap.", "check_against_measurements": "This method missed its check: for six elements, differences between mean shifts were 0.32 V off, where 0.25 was allowed and predicting no change gives 0.44. That supports a large change's direction, and not its size. The other quantities are unchecked. No measured shift was compared for Tm. Measured with Y alone, in other stacks: −0.14 V for 0.1 nm of its oxide, and −0.22 V for 0.7 nm (Zheng et al., IEEE Transactions on Electron Devices, 2022).", "limits": "There is no silicon channel, gate metal or fixed charge, and the layer was put at the interface by hand. The potentials have no explicit long-range electrostatics. PET-MAD's energies favour large dipoles more than r²SCAN's do, so it probably exaggerates differences between layers. The slab's free faces can set its gap. The melt's height is fixed by an assumed volume for each oxide, which the added thickness mostly repeats.", "note": "This is one small glass. Its step scatters from glass to glass by 0.6 to 1.2 V, depending on the layer, so only the mean of many is a prediction. A state's shares are as our DFT code divides it among the atoms, and another division would give other shares.", "caution": "Some of these results are doubtful; see the notes after them.", "zero_of_the_shifts": "The blank only adds HfO₂ to HfO₂, which should shift nothing, yet its vacuum step lies 0.26 ± 0.05 V from that of the stack with no layer, for an unknown cause. So the zero of these shifts is unsure by about that much, and those from the blank were mostly more negative than the measured ones.", "threshold_shift_of_all_cells_V": {"mean": -0.305, "standard_error": 0.077, "cells": 127, "mean_from_the_stack_with_no_layer": -0.043}, "r2SCAN": {"vacuum_step_hafnia_less_silica_eV": -1.677, "slab_gap_eV": 4.088, "highest_filled_state_shares": {"Si": 0.0, "O": 0.95, "Hf": 0.04, "Y": 0.0, "Tm": 0.01}, "lowest_empty_state_shares": {"Si": 0.0, "O": 0.39, "Hf": 0.61, "Y": 0.0, "Tm": 0.0}, "threshold_shift_V": -0.236, "largest_force_left_eV_per_angstrom": 0.103, "dopants": {"Tm": {"effective_coordination_number": 5.7, "oxygen_bond_angstrom": 2.224, "share_of_its_oxygens_on_Si": 0.35, "share_of_its_oxygens_on_Hf": 0.85}, "Y": {"effective_coordination_number": 5.29, "oxygen_bond_angstrom": 2.241, "share_of_its_oxygens_on_Si": 0.58, "share_of_its_oxygens_on_Hf": 0.47}}, "Si_O_Si_bridges": 40, "oxygens_on_one_Si": 16, "O_O_bonds": 0}, "structure_from_the_learned_potentials": {"cell_angstrom": [10.5, 10.5, 29.0], "elements": "Si Si O O O O Si Si O Si Si Si O O Si O O O O O Si Si Si O Si Si O O Si Si O Si O O O O O Si Si O O O O O O O O O O O Si O Si O O O Si O O O Si O O O O O O O O Si Si O O O O O O O O Hf Hf O Hf Hf O O Hf O O Hf Hf O O O Hf O O O O O O O Hf O O Hf Hf Hf Hf O O Hf Hf O O O Hf Hf O O O O O O Hf O O Hf Hf O O O O Hf O O Hf O O O Hf O Hf O O Y O Y Tm Tm O O O O Tm O O Y Tm Y O O O O", "tags": "01010001011101111101010101100000111011110001101110110101101000011001101012222211222222211221121212121111111222211221222111212212121221111122111111111111111111111111", "positions_angstrom": [[0.085, 1.847, 6.252], [0.949, 8.001, 9.185], [5.733, 1.923, 8.915], [9.006, 2.979, 12.719], [9.48, 2.924, 5.621], [9.494, 8.159, 6.192], [8.336, 3.964, 6.248], [2.004, 8.561, 11.948], [6.788, 7.422, 5.962], [5.067, 3.308, 11.264], [6.774, 1.432, 10.009], [1.02, 0.912, 12.998], [6.843, 3.628, 5.673], [1.753, 7.127, 12.668], [4.924, 7.982, 11.207], [0.749, 2.066, 11.889], [6.308, 8.568, 11.786], [4.634, 8.103, 14.304], [8.656, 5.58, 6.144], [8.314, 10.056, 12.504], [0.212, 9.227, 6.543], [10.227, 3.396, 11.712], [4.4, 2.756, 8.52], [8.692, 8.615, 10.428], [8.275, 7.118, 6.624], [8.729, 7.186, 9.715], [1.226, 8.725, 10.569], [4.267, 8.167, 5.181], [3.259, 9.254, 5.931], [3.869, 7.798, 8.299], [1.657, 8.867, 5.82], [5.261, 3.991, 5.934], [7.728, 3.12, 15.912], [7.861, 6.214, 10.664], [9.905, 7.216, 13.699], [4.216, 2.88, 5.309], [3.601, 8.72, 11.766], [7.754, 4.682, 16.433], [7.571, 9.445, 11.254], [3.931, 3.2, 10.03], [1.594, 2.156, 5.703], [10.28, 0.24, 6.056], [2.362, 7.375, 8.727], [4.817, 7.997, 9.588], [0.034, 0.981, 18.432], [8.092, 7.309, 8.244], [8.29, 1.752, 9.512], [2.087, 1.443, 14.05], [6.166, 4.382, 10.754], [3.715, 9.208, 7.502], [6.634, 5.672, 11.604], [6.816, 10.35, 10.154], [5.203, 6.975, 5.86], [5.11, 6.446, 11.71], [8.313, 3.641, 7.828], [10.111, 9.524, 16.407], [4.198, 9.444, 15.039], [0.012, 2.103, 7.854], [10.312, 6.855, 9.429], [4.516, 6.73, 7.3], [3.172, 1.799, 5.98], [5.078, 5.465, 5.234], [3.427, 1.845, 7.591], [0.301, 4.828, 12.359], [9.962, 3.516, 10.087], [3.462, 0.288, 5.424], [4.916, 3.97, 7.547], [1.4, 9.867, 12.695], [6.046, 1.978, 11.385], [9.313, 2.744, 8.722], [0.566, 6.157, 13.34], [0.502, 9.185, 8.162], [7.795, 4.418, 18.115], [4.337, 4.223, 22.006], [1.861, 2.468, 23.764], [4.67, 5.972, 23.818], [9.92, 2.465, 23.819], [1.861, 5.97, 23.765], [5.036, 2.506, 16.22], [9.464, 5.94, 18.485], [3.227, 9.469, 22.291], [7.11, 9.471, 23.763], [5.815, 7.718, 23.393], [0.563, 4.215, 23.394], [4.337, 0.72, 22.007], [1.81, 7.72, 21.805], [0.562, 7.716, 23.392], [2.922, 9.449, 20.142], [7.845, 0.49, 15.001], [0.566, 0.716, 23.394], [8.478, 9.468, 22.291], [2.688, 0.435, 17.971], [5.597, 2.474, 20.214], [9.59, 0.717, 22.006], [3.854, 2.574, 17.846], [7.06, 7.716, 21.806], [2.582, 9.356, 15.419], [1.861, 9.468, 23.764], [0.414, 9.231, 19.493], [7.111, 5.971, 23.765], [5.077, 4.143, 18.302], [5.696, 9.48, 19.937], [6.559, 4.169, 19.792], [5.17, 0.896, 18.296], [2.47, 2.445, 19.882], [1.604, 7.609, 19.61], [1.591, 4.382, 19.732], [3.226, 5.972, 22.291], [5.812, 0.719, 23.393], [4.669, 9.469, 23.818], [7.108, 2.468, 23.763], [4.321, 9.433, 18.454], [9.313, 9.618, 18.278], [9.92, 5.966, 23.816], [1.81, 4.219, 21.808], [5.679, 5.987, 19.92], [8.476, 2.466, 22.292], [8.477, 5.967, 22.291], [4.667, 2.472, 23.819], [8.215, 9.548, 20.128], [2.468, 2.605, 16.32], [0.364, 6.03, 20.058], [9.587, 4.215, 22.007], [8.186, 2.451, 20.039], [3.227, 2.471, 22.291], [7.06, 0.718, 21.807], [0.027, 4.0, 18.476], [5.812, 4.22, 23.394], [8.848, 2.099, 14.5], [7.057, 4.22, 21.808], [8.21, 5.98, 20.159], [1.81, 0.721, 21.806], [9.588, 7.718, 22.004], [6.882, 7.698, 19.689], [6.557, 5.6, 16.008], [2.978, 5.98, 20.056], [6.675, 0.827, 19.778], [2.597, 4.466, 18.018], [4.338, 7.721, 22.004], [9.92, 9.466, 23.818], [1.601, 0.525, 19.651], [0.679, 6.816, 17.708], [4.284, 6.016, 18.226], [8.428, 7.737, 18.218], [10.245, 2.47, 15.97], [9.166, 9.201, 14.25], [4.96, 9.537, 16.5], [5.249, 6.094, 14.368], [0.983, 4.234, 16.406], [9.053, 2.472, 18.008], [2.951, 7.845, 18.088], [4.431, 3.635, 12.712], [6.974, 5.534, 13.146], [9.285, 5.27, 16.412], [6.206, 0.777, 16.29], [10.271, 0.654, 14.034], [3.758, 6.091, 16.212], [1.244, 0.66, 16.124], [2.052, 7.344, 16.088], [3.924, 2.361, 14.387], [7.813, 0.6, 17.954], [5.485, 7.695, 18.193], [1.261, 5.647, 14.767], [4.738, 0.361, 14.438]]}, "structure_after_r2SCAN": {"cell_angstrom": [10.5, 10.5, 29.0], "elements": "Si Si O O O O Si Si O Si Si Si O O Si O O O O O Si Si Si O Si Si O O Si Si O Si O O O O O Si Si O O O O O O O O O O O Si O Si O O O Si O O O Si O O O O O O O O Si Si O O O O O O O O Hf Hf O Hf Hf O O Hf O O Hf Hf O O O Hf O O O O O O O Hf O O Hf Hf Hf Hf O O Hf Hf O O O Hf Hf O O O O O O Hf O O Hf Hf O O O O Hf O O Hf O O O Hf O Hf O O Y O Y Tm Tm O O O O Tm O O Y Tm Y O O O O", "tags": "01010001011101111101010101100000111011110001101110110101101000011001101012222211222222211221121212121111111222211221222111212212121221111122111111111111111111111111", "positions_angstrom": [[0.085, 1.847, 6.252], [0.958, 8.007, 9.178], [5.733, 1.923, 8.915], [9.15, 3.105, 12.625], [9.48, 2.924, 5.621], [9.494, 8.159, 6.192], [8.336, 3.964, 6.248], [2.124, 8.648, 11.876], [6.788, 7.422, 5.962], [5.093, 3.385, 11.204], [6.776, 1.463, 10.017], [1.124, 1.025, 12.838], [6.843, 3.628, 5.673], [1.893, 7.246, 12.668], [5.022, 7.993, 11.153], [0.847, 2.162, 11.719], [6.411, 8.567, 11.726], [4.707, 8.117, 14.16], [8.656, 5.58, 6.144], [8.384, 10.147, 12.385], [0.212, 9.227, 6.543], [10.341, 3.504, 11.587], [4.4, 2.756, 8.52], [8.736, 8.658, 10.341], [8.275, 7.118, 6.624], [8.771, 7.2, 9.688], [1.228, 8.724, 10.566], [4.267, 8.167, 5.181], [3.259, 9.254, 5.931], [3.869, 7.798, 8.299], [1.657, 8.867, 5.82], [5.261, 3.991, 5.934], [7.802, 3.148, 15.751], [7.947, 6.228, 10.664], [9.983, 7.288, 13.517], [4.216, 2.88, 5.309], [3.71, 8.781, 11.652], [7.83, 4.721, 16.254], [7.627, 9.491, 11.17], [3.928, 3.225, 10.02], [1.594, 2.156, 5.703], [10.28, 0.24, 6.056], [2.362, 7.375, 8.727], [4.882, 7.962, 9.542], [0.146, 1.027, 18.254], [8.092, 7.309, 8.244], [8.303, 1.791, 9.567], [2.125, 1.62, 13.922], [6.192, 4.424, 10.628], [3.715, 9.208, 7.502], [6.708, 5.653, 11.542], [6.8, 10.377, 10.109], [5.203, 6.975, 5.86], [5.204, 6.467, 11.689], [8.313, 3.641, 7.828], [10.238, 9.56, 16.23], [4.317, 9.491, 14.86], [0.012, 2.103, 7.854], [10.341, 6.847, 9.404], [4.516, 6.73, 7.3], [3.172, 1.799, 5.98], [5.078, 5.465, 5.234], [3.427, 1.845, 7.591], [0.444, 4.943, 12.178], [10.003, 3.598, 9.99], [3.462, 0.288, 5.424], [4.916, 3.97, 7.547], [1.629, 10.024, 12.556], [6.05, 2.043, 11.386], [9.313, 2.744, 8.722], [0.66, 6.239, 13.199], [0.502, 9.185, 8.162], [7.894, 4.462, 17.932], [4.451, 4.265, 21.804], [1.974, 2.509, 23.561], [4.784, 6.014, 23.615], [10.033, 2.507, 23.616], [1.975, 6.012, 23.562], [5.122, 2.573, 16.045], [9.572, 5.982, 18.29], [3.341, 9.511, 22.088], [7.223, 9.513, 23.56], [5.928, 7.76, 23.19], [0.677, 4.256, 23.191], [4.451, 0.762, 21.804], [1.923, 7.762, 21.603], [0.676, 7.758, 23.19], [3.044, 9.482, 19.945], [7.98, 0.532, 14.869], [0.679, 0.757, 23.191], [8.592, 9.51, 22.088], [2.802, 0.459, 17.782], [5.702, 2.514, 20.033], [9.703, 0.759, 21.803], [3.955, 2.619, 17.684], [7.174, 7.758, 21.603], [2.704, 9.455, 15.239], [1.974, 9.51, 23.561], [0.543, 9.263, 19.28], [7.225, 6.013, 23.563], [5.186, 4.182, 18.125], [5.819, 9.517, 19.738], [6.66, 4.212, 19.605], [5.277, 0.944, 18.111], [2.592, 2.484, 19.693], [1.722, 7.64, 19.404], [1.699, 4.426, 19.54], [3.34, 6.014, 22.089], [5.926, 0.76, 23.191], [4.783, 9.51, 23.615], [7.221, 2.51, 23.56], [4.439, 9.469, 18.259], [9.434, 9.67, 18.095], [10.034, 6.008, 23.613], [1.923, 4.261, 21.605], [5.787, 6.032, 19.733], [8.59, 2.508, 22.089], [8.591, 6.008, 22.088], [4.781, 2.514, 23.616], [8.342, 9.59, 19.935], [2.566, 2.637, 16.188], [0.471, 6.08, 19.863], [9.701, 4.256, 21.804], [8.288, 2.495, 19.843], [3.341, 2.513, 22.088], [7.173, 0.76, 21.604], [0.132, 4.029, 18.307], [5.926, 4.262, 23.192], [8.96, 2.147, 14.347], [7.171, 4.262, 21.605], [8.322, 6.015, 19.962], [1.924, 0.763, 21.604], [9.702, 7.759, 21.801], [6.995, 7.735, 19.486], [6.634, 5.66, 15.863], [3.092, 6.028, 19.861], [6.783, 0.869, 19.586], [2.712, 4.507, 17.849], [4.452, 7.762, 21.802], [10.033, 9.508, 23.615], [1.724, 0.555, 19.448], [0.807, 6.812, 17.498], [4.394, 6.048, 18.032], [8.546, 7.782, 18.028], [10.342, 2.513, 15.807], [9.235, 9.257, 14.115], [5.099, 9.58, 16.311], [5.281, 6.067, 14.212], [1.102, 4.284, 16.245], [9.151, 2.52, 17.804], [3.06, 7.896, 17.87], [4.491, 3.796, 12.648], [7.036, 5.42, 13.071], [9.376, 5.275, 16.227], [6.32, 0.854, 16.111], [10.366, 0.7, 13.844], [3.82, 6.088, 16.031], [1.343, 0.716, 15.952], [2.164, 7.419, 15.87], [4.017, 2.41, 14.228], [7.928, 0.638, 17.77], [5.595, 7.73, 17.999], [1.32, 5.688, 14.613], [4.847, 0.408, 14.255]]}, "notes_on_the_results": {"known_limit": "Where our DFT code holds a lanthanide's 4f shell in the core, it uses pslibrary's PAW files with an added f projector. That projector was set by agreement with VASP, so a repeat in VASP isn't wholly independent. "}, "run_times": ["melt and quench of 2 cells with the learned potential PET-MAD, 64 runs (164 atoms): 2,358 to 5,002 s each on 4 vCPUs (AMD EPYC, Intel Xeon).", "r²SCAN relaxation in our DFT code, 128 runs (164 atoms): 153 to 1,364 s each on 16 vCPUs (AMD EPYC, Intel Xeon).", "HSE06 single point in our DFT code, 4 runs (164 atoms): 832 to 1,126 s each on 16 vCPUs (AMD EPYC, Intel Xeon)."]}